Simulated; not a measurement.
{"formula": "Gd3NbO7", "space_group": "P-1", "property": "magnetic ordering temperature, exchange couplings and magnons", "method": {"name": "r²SCAN fit to collinear orders' energies, with a classical Monte Carlo", "program": "The DFT code and UppASD 6.0.2", "known_error": "Our tests had too few crystals with such spins to give its error."}, "notes": ["These values belong to the calculated collinear order, which may well not be the real one, and another order would have others.", "The couplings are from the energies of collinear orders, with the relaxed crystal held. 23 runs were made, in cells of up to 44 atoms. The k-meshes have 16 to 36 points.", "The model leaves out anisotropy, which can hold a collinear order against a small gain.", "The Curie–Weiss temperature is much rougher than an ordering temperature, and can have the wrong sign where couplings compete.", "A coupling's neighbours are the number of such pairs that an atom of its first site has, on average.", "With the same couplings, quantum spins S would have mean-field and Curie–Weiss temperatures (S + 1)/S times as large as these classical ones.", "The model leaves out the spins' dipolar energy, which matters where they order at a few kelvin.", "An element's sites are numbered as they come in the structure.", "The remaining notes are on the crystal's structure and ground state.", "In a wide-gap oxide of Ti, V, Nb, Ta, Mo or W, the gap in r²SCAN is typically 0 to 15% below the measured edge of absorption, by our tests.", "r²SCAN can choose the wrong magnetic order, or give one to a crystal that really has none."], "caution": "Some of these results are doubtful; see the notes after them.", "values": {"curie_temperature_K": null, "mean_field_temperature_K": null, "curie_weiss_temperature_K": -19, "model_keeps_the_order": false, "magnon_bandwidth_meV": null, "mean_spins_with_what_they_induce_μB": {"Gd1": 7.0, "Gd2": 7.0, "Gd3": 7.0}, "chief_couplings": [{"pair": "Gd2–Gd3", "distance_Å": 3.58, "neighbours": 1, "spins": "opposed", "J_meV": -0.83}, {"pair": "Gd2–Gd3", "distance_Å": 3.68, "neighbours": 1, "spins": "opposed", "J_meV": -0.73}, {"pair": "Gd2–Gd3", "distance_Å": 3.7, "neighbours": 1, "spins": "opposed", "J_meV": -0.44}, {"pair": "Gd1–Gd3", "distance_Å": 3.59, "neighbours": 1, "spins": "half opposed", "J_meV": -0.81}, {"pair": "Gd1–Gd3", "distance_Å": 3.69, "neighbours": 1, "spins": "half opposed", "J_meV": -0.69}, {"pair": "Gd1–Gd3", "distance_Å": 4.06, "neighbours": 1, "spins": "half opposed", "J_meV": -0.12}, {"pair": "Gd2–Gd2", "distance_Å": 3.67, "neighbours": 1, "spins": "parallel", "J_meV": -0.89}, {"pair": "Gd2–Gd2", "distance_Å": 3.78, "neighbours": 1, "spins": "parallel", "J_meV": -0.41}, {"pair": "Gd1–Gd1", "distance_Å": 3.69, "neighbours": 1, "spins": "opposed", "J_meV": -0.86}, {"pair": "Gd1–Gd1", "distance_Å": 3.83, "neighbours": 1, "spins": "opposed", "J_meV": -0.51}, {"pair": "Gd1–Gd2", "distance_Å": 3.7, "neighbours": 1, "spins": "half opposed", "J_meV": -0.91}, {"pair": "Gd1–Gd2", "distance_Å": 3.77, "neighbours": 1, "spins": "half opposed", "J_meV": -0.4}, {"pair": "Gd1–Gd2", "distance_Å": 3.85, "neighbours": 2, "spins": "half opposed", "J_meV": -0.36}, {"pair": "Gd3–Gd3", "distance_Å": 3.84, "neighbours": 1, "spins": "parallel", "J_meV": -0.32}, {"pair": "Gd3–Gd3", "distance_Å": 3.89, "neighbours": 1, "spins": "parallel", "J_meV": -0.24}]}, "structure": {"cell": {"a": 6.41, "b": 6.522, "c": 7.625, "alpha": 73.17, "beta": 89.82, "gamma": 82.61}, "sites": [["Gd", "2i", 0.2613, 0.4645, 0.383], ["Gd", "2i", 0.2609, 0.4597, 0.8898], ["Gd", "2i", 0.4537, 0.9931, 0.7502], ["Nb", "1a", 0, 0, 0], ["Nb", "1b", 0, 0, 0.5], ["O", "2i", 0.0767, 0.6727, 0.1015], ["O", "2i", 0.0788, 0.6796, 0.5567], ["O", "2i", 0.0811, 0.9644, 0.7598], ["O", "2i", 0.2879, 0.0689, 0.0158], ["O", "2i", 0.2889, 0.0699, 0.4504], ["O", "2i", 0.4421, 0.3496, 0.6645], ["O", "2i", 0.4575, 0.3623, 0.1587]], "relaxed_in": "r²SCAN", "starting_structure": "a calculated one from the Alexandria database"}, "ground_state": {"method": "r²SCAN", "program": "dft", "energy_above_hull_meV_per_atom": 0, "magnetic_order": "ferrimagnetic", "kind_of_order_is_decided_in_this_method": false}, "notes_on_the_results": {"notes": ["They are fitted to E = −Σ J e·e over pairs of unit vectors, so a positive J favours parallel spins. There are 16 couplings, out to 4.1 Å, which take in those of longer bonds. The fit misses the energies by 0.01 meV per spin, where those energies span 3.3 meV per spin. One of the orders lies 0.31 meV per spin below the calculated order.", "All of one atom's couplings add up to: Gd1 +1.38, Gd2 +0.71, Gd3 +1.44 meV. In such a sum each counts as positive where it favours this order. In the model, parallel spins lie 3.0 meV per spin above this order, with the structure held.", "Cooled in UppASD, the model ends in another collinear order, 0.77 meV per spin below this order. That gain is 56.9% of the cooled state's energy. In that state the Gd2–Gd2 pairs at 3.67 Å that are parallel in this order have a mean cosine of −1.00, and the Gd1–Gd2 pairs at 3.70 Å that are parallel in this order have a mean cosine of −1.00.", "In a classical Monte Carlo (UppASD) the cooled state orders at 5.9 K, against 11 K in mean field. Since that state isn't the collinear order that was calculated, neither of its temperatures is given as a value.", "The remaining notes are on the crystal's structure and ground state.", "The magnetic order is undecided, since the lowest states are too close to rank with confidence. Its opposed Gd moments are equal, as in an antiferromagnet, and it counts as ferrimagnetic only because no symmetry relates their sites.", "The gap depends on the order: in r²SCAN and on the same k-points, another state, with a net moment of 7.0 μB per formula unit, has a gap that is 0.06 eV narrower."]}, "run_times": {"this_property": ["r²SCAN single point, 23 runs (spin-polarised): from 12 s to 38 s (both of those: 22 atoms, 36 k-points) on 16 vCPUs, summing to 8.5 min.", "UppASD, classical Heisenberg Monte Carlo temperature scan with the model's ground state (6 spins and 26 couplings per cell, supercells of some thousands of spins): 51 s on 16 vCPUs (AMD EPYC).", "Together these used 2.5 vCPU-hours."]}}